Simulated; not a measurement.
{"formula": "Zn2TeSe", "space_group": "I-42d", "property": "point defect", "of": {"defect": "interstitial H"}, "method": {"name": "r²SCAN+rVV10 supercell at one k-point, searched from several starting structures in PBEsol, corrected for its size, and set against HSE06's band edges", "program": "VASP 6.6.1, with our DFT code for the band edges and the permittivity, and pydefect 0.10.1 for the correction", "known_error": "Hydrogen's levels were 0.07 eV from measured ones on average in eight semiconductors; formation energies were 0.5 eV off for Schottky and Frenkel pairs, nearly all in halides, and a like calculation of neutral oxygen vacancies was 0.8 eV off."}, "notes": ["Charges from +1 to −1 were calculated, in a supercell of 48 atoms whose images lie 11.0 Å apart. There, at one mean-value k-point, away from Γ, VASP relaxed ten defect structures with PBEsol, and then, with r²SCAN+rVV10, the best at each charge that the defect held. A relaxation stops, often at its first step in the second functional, once it is predicted to gain under 4 meV more in the first or 8 meV in the second, and that gain is counted. One that runs out of steps may have up to 50 meV left. The size correction (after Kumagai and Oba) uses a static permittivity of 10.0.", "H₂ is taken as no richer than at 1000 K and 1 bar, and all else is at 0 K.", "Only its likeliest places were calculated, so a lower one may have been missed. Only the nearest neighbours are listed, so longer bonds may be left out.", "The remaining notes are on the crystal's structure and ground state.", "The gap in r²SCAN+rVV10 is typically 20 to 30% too narrow, by our tests.", "With spin–orbit coupling a gap in r²SCAN+rVV10 is usually too narrow, so it needn't be nearer the real one than the gap without."], "values": {"host_band_gap_eV": 2.28, "stable_charges": [1, -1], "transition_levels": [{"charges": "+1/-1", "above_valence_band_eV": 1.15, "below_conduction_band_eV": 1.14}], "formation_energy_with_fermi_level_at_valence_band_top_eV": {"+1": 1.12, "-1": 3.41}, "formation_energy_with_fermi_level_in_mid_gap_eV": 2.26, "growth_for_these_energies": {"favours_the_defect": "most", "chemical_potentials_from_elements_at_0_K_eV": {"H": -0.71}, "in_equilibrium_with": ["H₂ gas at 1000 K and 1 bar"]}}, "structure": {"cell": {"a": 5.861, "c": 11.712}, "sites": [["Zn", "8d", 0.274, 0.25, 0.125], ["Te", "4a", 0, 0, 0], ["Se", "4b", 0, 0, 0.5]], "relaxed_in": "r²SCAN+rVV10", "starting_structure": "a calculated one from the Alexandria database"}, "ground_state": {"method": "r²SCAN+rVV10", "program": "our DFT code", "energy_above_hull_meV_per_atom": 14, "magnetic_order": "none"}, "notes_on_the_results": {"notes": ["Aligned by the mean electrostatic potential, HSE06's valence-band top lies 0.28 eV below r²SCAN+rVV10's, and its conduction-band bottom 0.24 eV above r²SCAN+rVV10's, whose gap is 1.77 eV with the supercell's settings. These values leave out spin–orbit coupling, which narrows the ground state's gap by 0.19 eV. Unless it is said below, a deep level stays put while those edges move, so its depth changes by that edge's shift.", "The level (+1/−1) takes more than one electron at once (negative U), and there the charge 0 lies 0.37 eV higher with its hole self-trapped (and its self-interaction taken out).", "At a charge of +1, it has 1 Se at 1.51 Å, and one Zn atom has moved 0.7 Å away from it. At a charge of −1, it has 2 Zn at 1.70 Å.", "The following capture's numbers are only for information, and aren't settled, since one of its two states is never stable. At a charge of 0 the defect can capture an electron from the conduction-band bottom, which frees 1.51 eV. The atoms then move, by 4.7 amu^½ Å in mass-weighted distance, and give 0.55 eV to phonons, so the emission peaks at 0.95 eV. Of that relaxation, 0.09 eV is the correction for the cell's size, mostly for the ions' polarisation beyond it. The motion and its forces are only those within the cell. By the forces that set off that motion, the phonons' mean energy is 26 meV, and so the Huang–Rhys factor is 21. That makes the band 0.28 eV wide at half its height in the cold, and 0.41 eV at 300 K. The two states' parabolas cross 0.41 eV up, which is the classical barrier to capture without light. Any error in HSE06's gap passes into these energies. This capture is at the level (0/−1), 0.78 eV above the valence-band top and 1.51 eV below the conduction-band bottom. That isn't among the levels above, since the state at a charge of 0 misses being stable by 0.37 eV where it comes nearest. In that state the hole traps itself. 26% of its orbital is on one H, with 14% on one Se, 16% in all on two Zn and 13% in all on two Te nearby. The H's 2 bonds to Zn, of 1.70 Å, lengthen by 0.19 Å. The angle between those two bonds opens from 117° to 130°.", "With the Fermi level at the valence-band top, the formation energy is 2.63 eV at a charge of 0. By these runs that charge is never stable.", "The remaining notes are on the crystal's structure and ground state.", "An estimate puts this formula's other structure higher. It rests on a stored DFT result in our DFT code's r²SCAN, shifted by a fit to the scale of our DFT code's r²SCAN+rVV10. Only the shift depends on a structure that a learned potential relaxed."]}, "run_times": {"this_property": ["Our DFT code, r²SCAN single point, 2 runs (8 atoms): 8 s (75 k-points) and 12 s (200 k-points) on 4 vCPUs (AMD EPYC).", "Our DFT code, r²SCAN single point with band energies, 3 runs (8 atoms): from 9 s (75 k-points, bands at 13 k-points) to 35 s (75 k-points, bands at 49 k-points) on 4 vCPUs, summing to 61 s.", "Our DFT code, HSE06 single point with band energies (8 atoms, 75 k-points, bands at 1 k-point): 37 s on 16 vCPUs (AMD EPYC).", "Our DFT code, r²SCAN DFPT Γ-point phonons, permittivity and Born charges with their ground state (8 atoms, 75 k-points, 7×7×7 k-mesh for the density and further k-points of its own for the field's response): 44 s on 16 vCPUs (AMD EPYC).", "pydefect, finite-size charge corrections, 15 runs: 2 to 4 s each on 4 vCPUs, summing to 35 s.", "Its runs, timed or not, include those on the perfect crystal, and any on an element, but not those behind its hull of competing phases."]}}